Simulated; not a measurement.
{"formula": "Ni4CuAl", "space_group": "P-1", "property": "orbital make-up of the electronic states", "method": {"name": "r²SCAN, with Löwdin's projections of the states", "program": "our DFT code", "known_error": "In our tests on 61 crystals, our DFT code and VASP agreed within 0.05 eV on a centre and 1 point on a share nine times in ten, but another choice of orbitals often changes a share by 10 to 60% of itself, and typically moves a centre by 0.1 eV, or by 0.3 for an early metal's d and 0.7 for a metal's p."}, "notes": ["Our DFT code projects the states on free atoms' orbitals, made orthogonal by Löwdin's method, and our own script averages over energy, so counts and shares are approximate.", "A shell's centre is the mean energy of the middle 80% of its filled states, over all its element's atoms, and its marks are the means around their 10% and 90% points. Its count includes its share of the bonds, so a formally empty shell has one too.", "Energies are from the Fermi level, and states are counted down to −12 eV, or −17 for Al 3p. A shell may have gaps between its marks, so its centre is a mean and needn't be a level. Weight in a distant band can pull a mark far out, and the centre too.", "Densities of states are of both spins, and are converged to about 5%, except beside narrow peaks and in dips. Those at the Fermi level are averaged over about 0.1 eV, so beside a steep edge they take in its tail.", "The rest of the states lies in shells that aren't named, such as most elements' outer s, or in no orbital, as between the atoms. Most metals' empty p shells aren't projected on, so their neighbours' counts and shares take in part of that weight."], "caution": "The crystal's structure or ground state is in some doubt; see the notes after the results.", "values": {"filled_shells": {"Ni 3d": {"electrons_per_atom": 8.9, "centre_eV": -1.93, "lower_mark_eV": -3.9, "upper_mark_eV": -0.6}, "Cu 3d": {"electrons_per_atom": 9.7, "centre_eV": -3.23, "lower_mark_eV": -4.6, "upper_mark_eV": -1.5}, "Al 3p": {"electrons_per_atom": 2.6, "centre_eV": -4.31, "lower_mark_eV": -7.3, "upper_mark_eV": -1.4}}, "states_at_the_fermi_level_per_eV_per_atom": 0.8, "mean_states_per_eV_per_atom_in_ranges_from_the_fermi_level": {"−1.5 to 0 eV": 1.8, "−0.3 to 0 eV": 0.94, "0 to 0.3 eV": 0.7, "0 to 1.5 eV": 0.45}, "shares_at_the_fermi_level_percent": {"Ni 3d": 82, "Al 3p": 5, "Cu 3d": 3, "the rest": 10}, "states_at_the_fermi_level_per_eV_per_atom_of_its_element": {"Ni 3d": 0.98, "Cu 3d": 0.15, "Al 3p": 0.22}}, "structure": {"cell": {"a": 4.307, "b": 5.57, "c": 6.147, "alpha": 111.25, "beta": 90.96, "gamma": 104.56}, "sites": [["Ni", "2i", 0.044, 0.383, 0.2981], ["Ni", "2i", 0.134, 0.1185, 0.8766], ["Ni", "2i", 0.2001, 0.8715, 0.457], ["Ni", "2i", 0.3712, 0.3691, 0.6294], ["Cu", "2i", 0.2864, 0.6234, 0.0418], ["Al", "2i", 0.4541, 0.1361, 0.2268]], "relaxed_in": "r²SCAN", "starting_structure": "a calculated one from the Alexandria database"}, "ground_state": {"method": "r²SCAN", "program": "our DFT code", "energy_above_hull_meV_per_atom": 82, "magnetic_order": "ferromagnetic", "kind_of_order_is_decided_in_this_method": false}, "notes_on_the_results": {"notes": ["Within 1.5 eV of the Fermi level the density of states, per eV and atom and averaged over about 0.1 eV, is highest (2.45) at −0.90 eV. Within 1.5 eV of the Fermi level it is lowest (0.31) at the upper end of that range.", "The remaining notes are on the crystal's structure and ground state.", "The magnetic order is undecided, since the lowest states are too close to rank with confidence. DFT often gives a metal weak moments that the real one lacks, so this one's may not be real."]}, "run_times": {"this_property": ["Our DFT code, r²SCAN single point with density of states (12 atoms, 378 k-points, 2,496-point k-mesh for the density of states, spin-polarised): 5.4 min on 16 vCPUs (Intel Xeon)."]}}